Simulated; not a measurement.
{"series": "Sn on the Ga site of amorphous InGa₃Zn₂O₈ in a stack of amorphous HfO₂ on amorphous InGa₃Zn₂O₈, by its depth at interface 1, amorphous InGa₃Zn₂O₈ under amorphous HfO₂", "what_changes": "its depth, and with it the local bonds and strain, and the potential of any built-in field, which in a glass is an accident of this small cell", "about": "These values are gathered from the members' own records, and the series may have further members that aren't given here. A pair of members is compared in the methods that have both. The methods disagree on it if two put it in opposite orders, each by more than any stated margin, and it's otherwise too close to tell if one is within that margin. Signs are counted likewise. A percentage is null where the mean size is within the margin. Agreement between methods doesn't show that they're right.", "quantities": [{"quantity": "the formation energy of charge +1, in eV, with atoms exchanged with their elements and the Fermi level at the valence edge of amorphous InGa₃Zn₂O₈", "methods_and_checks": ["Plane-wave PAW DFT, with waves that fade out about a cutoff of 510 eV and end at 561, the one k-point (¼, ¼, ¼) and 0.01 eV of Gaussian smearing. The meta-GGA r²SCAN and the screened hybrid HSE06 each relaxed all the atoms, at a fixed lattice. Each cell is a periodic stack of 200 to 350 atoms or so, and a charge's images are corrected for in a model of layered dielectrics. Each charge has the lowest form that a search found near that site with the charge kept at the defect. Where a level lies outside the stack's gap, one of its charges is only metastable, and may lie several eV over a form that gives its carrier to the bands. A layer's band edges are calculated apart, in the same functional on a k-mesh, and lined up by the potential at its inner atoms. They are the bulk material's, and lack a thin layer's confinement, though a monolayer's are those of the lone sheet. A crystal's have r²SCAN's shift from spin–orbit coupling, which nothing else has, and a glass's lie in the tails of its bands. Against 10 measured levels of dangling bonds at Si and SiC under SiO₂, HSE06 was 0.58 eV off on average (28% of the gap). That failed our check, as it did no better between like cases than predicting no change. On Si its +1/0 levels were on average 0.31 eV too low (28%), and its 0/−1 levels 0.13 eV too high (12%). On SiC those of a C adatom over a second-layer C, which may not be the measured centre, were 2.01 eV too high (62%). Against 46 measured levels of main-group defects in bulk crystals, placed in the middle of such stacks' channels, HSE06 gave a value for 43, and was 0.13 eV off on average (7% of the gap). That missed our marks, but beat predicting no change between like cases. Against 24 measured levels of transition metals placed likewise, HSE06 was 0.18 eV off on average (13% of the gap). That passed our check. Against 9 measured levels in insulators, which are less surely assigned, HSE06 gave a value for 7, and was 0.54 eV off on average (8% of the insulator's calculated gap), mostly too low. That missed our marks, but beat predicting no change between like cases. Against 36 measured valence offsets at insulators, HSE06 was 0.73 eV off on average (36% of their size), mostly too low. That missed our marks, but beat predicting no change between like cases. HSE06's isotropic hyperfine couplings were a median of 22% from 9 measured ones. That missed our marks, but beat predicting no change between like cases."], "members": [{"member": "6.3 Å into the amorphous InGa₃Zn₂O₈ from interface 1, amorphous InGa₃Zn₂O₈ under amorphous HfO₂ (at Ga8, which was bonded to five O)", "HSE06": -1.36, "HISS": -1.94, "r²SCAN": -0.6}, {"member": "3.8 Å into the amorphous InGa₃Zn₂O₈ from interface 1, amorphous InGa₃Zn₂O₈ under amorphous HfO₂ (at Ga5, which was bonded to five O)", "HSE06": -1.66, "HISS": -2.27}, {"member": "2.6 Å into the amorphous InGa₃Zn₂O₈ from interface 1, amorphous InGa₃Zn₂O₈ under amorphous HfO₂ (at Ga12, which was bonded to four O)", "HSE06": -0.87, "HISS": -1.41, "r²SCAN": -0.13}, {"member": "1.8 Å into the amorphous InGa₃Zn₂O₈ from interface 1, amorphous InGa₃Zn₂O₈ under amorphous HfO₂ (at Ga21, which was bonded to five O)", "note": "In charge +1 the atoms ended in different forms in HSE06 and r²SCAN, so part of their difference is one of structure. In a cell of twice the area, charge −1 relaxed to other bonds, which is part of its change there.", "HSE06": -1.51, "HISS": -2.07, "r²SCAN": -0.8}, {"member": "1.4 Å into the amorphous InGa₃Zn₂O₈ from interface 1, amorphous InGa₃Zn₂O₈ under amorphous HfO₂ (at Ga15, which was bonded to five O)", "note": "In HSE06 these atoms have left their sites in the clean stack, by up to 1.6 Å: in charge +1, Zn42. The energies and levels of such a charge include that rearrangement. In charge +1 the atoms ended in different forms in HSE06 and r²SCAN, so part of their difference is one of structure. In HSE06's charge +1 the stack has rebonded well beyond the defect, and an atom over 5 Å away has moved by over 1 Å. Its energy and levels include that rearrangement. In HSE06's charge +1 the atoms that have moved or rebonded reach nearly or right across the cell, so that form may need its own periodic images. ", "HSE06": -1.91, "HISS": -2.37}]}]}